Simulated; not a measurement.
{"formula": "PdCu3Al2", "space_group": "Fddd", "property": "Bader charges", "method": {"name": "r²SCAN, with Bader's analysis of the density", "program": "our DFT code", "known_error": "In our tests on over 100 crystals, our DFT code's and VASP's mean charges of an element differed by 0.01 e in the median, and by about 0.3 e at most, in perchlorates, where our DFT code's match a calculation with all the electrons."}, "notes": ["Sites are numbered by element in the order of the structure's list, and are given only where an element's atoms differ by 0.05 e or more.", "A Bader charge is not an oxidation state: in a salt it's usually smaller, and in an alloy it also counts how the atoms share the space.", "Our own script averages the atoms' charges, and gives any maximum of the density on a bond between two like atoms of a non-metal or metalloid to those atoms.", "Electrons between the atoms, as in an electride, count as an atom's unless the density has a maximum there."], "structure": {"origin_choice": 2, "cell": {"a": 5.166, "b": 7.784, "c": 15.377}, "sites": [["Pd", "8a", 0.125, 0.125, 0.125], ["Cu", "8b", 0.125, 0.125, 0.625], ["Cu", "16g", 0.125, 0.125, 0.4652], ["Al", "16g", 0.125, 0.125, 0.299]], "relaxed_in": "r²SCAN", "starting_structure": "a calculated one from the Alexandria database"}, "values": {"mean_charges_e": {"Pd": -1.76, "Cu": -0.49, "Al": 1.61}, "charges_of_unlike_sites_e": {"Cu1": -0.37, "Cu2": -0.55}, "mean_basin_volumes_Å3": {"Pd": 21.1, "Cu": 13.8, "Al": 7.4}}, "ground_state": {"method": "r²SCAN", "program": "our DFT code", "energy_above_hull_meV_per_atom": 58, "magnetic_order": "none"}, "run_times": {"this_property": ["Our DFT code, r²SCAN single point with Bader charges (12 atoms, 720 k-points): 33 s on 16 vCPUs (Intel Xeon)."]}}